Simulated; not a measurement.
{"formula": "ZnS", "space_group": "P3m1", "property": "second-order optical susceptibility", "method": {"name": "r²SCAN perturbation theory to third order, for the electrons at low frequency with the ions held", "program": "The DFT code, with our own scripts for the figures over directions", "known_error": "In our tests on 17 crystals with gaps over 1.5 eV in r²SCAN, a main entry was typically 15% from the one measured with infrared light and at worst 3 times it, in NaNO₂, and small entries were far rougher."}, "notes": ["The response has local fields but no excitons, and keeps r²SCAN's own gap, which is about 2.7 eV on its k-mesh, though a mesh can miss the band edges.", "d is half of χ⁽²⁾, in Voigt's notation with x along a and z along c. Symmetry, and Kleinman's at low frequency, gives the entries that aren't listed, and all change sign in the inverted crystal.", "A powder's d is Kurtz and Perry's root mean square over orientations, which ignores phase matching. The largest d is a size, without its sign.", "The remaining notes are on the crystal's structure and ground state.", "The gap in r²SCAN is typically 20 to 30% too narrow, by our tests."], "values": {"powder_d_pm_per_V": 5.78, "largest_d_with_pump_and_harmonic_polarised_alike_pm_per_V": 11.4, "light_polarised_for_that_d": "along c", "d_pm_per_V": {"d33": 11.4, "d31": -4.99, "d22": 0.0}, "refractive_indices_for_light_polarised": {"across c": 2.322, "along c": 2.333}, "miller_ratio_pm_per_V": 0.067}, "measured": ["Measured on ZnS (P63mc): refractive index 2.368 (single crystal, at 589 nm, in the basal plane, 298 K, uniaxial crystal).", "Measured on ZnS (phase not stated): refractive index 2.378 (single crystal, at 589.3 nm, along c, uniaxial (hexagonal) form).", "Measured on ZnS (hexagonal, P63mc): refractive index 2.35 (at 633 nm, in the basal plane).", "Measured on ZnS (wurtzite, P63mc): refractive index 2.35 (single crystal, at 671 nm, along c, artificial crystals, microscope).", "Measured on ZnS (wurtzite, P63mc): refractive index 2.26 (at 2000 nm, in the basal plane).", "Measured on ZnS (hexagonal, P63mc): refractive index 2.36 (at 633 nm, along c)."], "structure": {"cell": {"a": 3.809, "c": 24.933}, "sites": [["Zn", "1a", 0, 0, 0], ["Zn", "1a", 0, 0, 0.2502], ["Zn", "1a", 0, 0, 0.5004], ["Zn", "1b", "1/3", "2/3", 0.125], ["Zn", "1b", "1/3", "2/3", 0.3754], ["Zn", "1b", "1/3", "2/3", 0.7502], ["Zn", "1c", "2/3", "1/3", 0.6252], ["Zn", "1c", "2/3", "1/3", 0.8752], ["S", "1a", 0, 0, 0.0936], ["S", "1a", 0, 0, 0.3439], ["S", "1a", 0, 0, 0.594], ["S", "1b", "1/3", "2/3", 0.2187], ["S", "1b", "1/3", "2/3", 0.4691], ["S", "1b", "1/3", "2/3", 0.8439], ["S", "1c", "2/3", "1/3", 0.7188], ["S", "1c", "2/3", "1/3", 0.9688]], "relaxed_in": "r²SCAN", "starting_structure": "a calculated one from the Materials Project"}, "ground_state": {"method": "r²SCAN", "program": "dft", "energy_above_hull_meV_per_atom": 0, "magnetic_order": "none"}, "notes_on_the_results": {"notes": ["Miller's ratio is the powder's d over the cube of the mean linear susceptibility. The run bounds its own numerical error at 0.01 pm/V in an entry of d."]}, "run_times": {"this_property": ["r²SCAN DFPT Raman tensors and χ⁽²⁾ with their ground state (16 atoms, 36 k-points, 162-point k-mesh for the density and further k-points of its own for the field's response): 3.7 min on 16 vCPUs (AMD EPYC)."]}}